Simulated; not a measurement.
{"material": "amorphous SiO₂/largely crystalline HfO₂ with an oxide layer of 50% P and 50% U", "family": "dipole layers between amorphous silica and largely crystalline hafnia", "design": {"dopant": "U", "codopant": "P", "share": 50}, "added_cations_1e14_per_cm2": {"P": 3.63, "U": 3.63}, "method": "Learned potentials made this structure. NEP89 quenched the two films, and PET-MAD relaxed them, and then, with every mass set to 25 u, melted the middle of the stack at 5000 K, held it at 3200 K for 4.5 ps, cooled it to 1400 K in 9 ps and then to 100 K, and relaxed it. r²SCAN at 500 eV (PAW, Γ point, dipole correction) then relaxed it for up to 12 steps, towards 0.12 eV/Å. Atoms tagged 0 stayed where the potentials put them, and those tagged 2 moved as one body. The undoped stacks' and crystalline oxides' values were calculated beforehand in the DFT code, with the same PAW files. A threshold shift is the vacuum step of a blank, which is the same stack with a layer of HfO₂, less this stack's. In trials with P alone, no chain of bonds joined the silica to the hafnia in 3 of 16 cells. The shift of such a cell is that of two separate faces with the oxide between them, and not of a bonded gate stack.", "check_against_measurements": "This method missed its check: for six elements, differences between mean shifts were 0.32 V off, where 0.25 was allowed and predicting no change gives 0.44. That supports a large change's direction, and not its size. The other quantities are unchecked. No measured shift was compared for P. No measured shift was compared for U.", "limits": "There is no silicon channel, gate metal or fixed charge, and the layer was put at the interface by hand. The potentials have no explicit long-range electrostatics. PET-MAD's energies favour large dipoles more than r²SCAN's do, so it probably exaggerates differences between layers. The slab's free faces can set its gap. The melt's height is fixed by an assumed volume for each oxide, which the added thickness mostly repeats.", "note": "This is one small glass. Its step scatters from glass to glass by 0.6 to 1.2 V, depending on the layer, so only the mean of many is a prediction. A state's shares are as the DFT code divides it among the atoms, and another division would give other shares.", "zero_of_the_shifts": "The blank only adds HfO₂ to HfO₂, which should shift nothing, yet its vacuum step lies 0.26 ± 0.05 V from that of the stack with no layer, for an unknown cause. So the zero of these shifts is unsure by about that much, and those from the blank were mostly more negative than the measured ones.", "threshold_shift_of_all_cells_V": {"mean": -0.467, "standard_error": 0.073, "cells": 119, "mean_from_the_stack_with_no_layer": -0.19}, "r2SCAN": {"vacuum_step_hafnia_less_silica_eV": -0.33, "slab_gap_eV": 0.987, "highest_filled_state_shares": {"O": 0.95, "Si": 0.0, "Hf": 0.05, "U": 0.0, "P": 0.0}, "lowest_empty_state_shares": {"O": 0.1, "Si": 0.0, "Hf": 0.0, "U": 0.9, "P": 0.0}, "threshold_shift_V": -1.219, "largest_force_left_eV_per_angstrom": 0.292, "dopants": {"P": {"effective_coordination_number": 3.97, "oxygen_bond_angstrom": 1.541, "share_of_its_oxygens_on_Si": 0.12, "share_of_its_oxygens_on_Hf": 0.38}, "U": {"effective_coordination_number": 4.89, "oxygen_bond_angstrom": 2.045, "share_of_its_oxygens_on_Si": 0.1, "share_of_its_oxygens_on_Hf": 0.38}}, "Si_O_Si_bridges": 45, "oxygens_on_one_Si": 5, "O_O_bonds": 0}, "structure_from_the_learned_potentials": {"cell_angstrom": [10.5, 10.5, 31.0], "elements": "O O Si O O O O O O O Si O O O Si Si O O Si Si O O Si Si O O Si O Si Si O Si Si Si Si Si O Si Si O Si O Si O O O O O Si O O O O O O Si O O O O O O O Si O O Si O O O O O Hf O O Hf O O O O O Hf Hf Hf O Hf O O O O Hf O O O Hf O O Hf Hf O O O O O O O Hf O O O Hf Hf Hf O O O O O O O O Hf O O O Hf Hf Hf O Hf O Hf O O Hf O O O O Hf Hf Hf O O U O O O O O O O O P U U O O O P P O O O O O O O O O O U P O", "tags": "010111010010110100001001011111000111000000000101000011110111110111111000211212212211112222212211112211211212211121122121221121121222211211221221111111111111111111111111111111", "positions_angstrom": [[8.918, 8.432, 8.606], [3.068, 10.428, 12.417], [9.775, 1.052, 7.372], [7.74, 10.077, 10.343], [8.935, 7.781, 11.256], [5.487, 0.601, 11.299], [4.837, 8.443, 8.204], [10.226, 6.151, 13.074], [6.283, 1.078, 8.819], [0.777, 1.049, 6.785], [5.542, 7.74, 13.264], [5.702, 6.305, 5.775], [0.832, 10.278, 10.879], [4.917, 6.614, 10.194], [7.134, 6.383, 6.647], [1.478, 10.081, 12.384], [3.78, 4.45, 5.52], [2.109, 9.531, 5.66], [1.842, 8.138, 6.501], [5.511, 2.351, 8.174], [4.807, 1.579, 15.149], [2.535, 3.349, 7.474], [4.111, 5.93, 6.171], [7.922, 3.806, 10.62], [6.579, 3.515, 7.951], [1.266, 8.508, 12.805], [0.559, 1.206, 10.13], [2.102, 5.984, 12.246], [1.136, 6.917, 13.176], [8.592, 8.74, 10.138], [4.159, 5.885, 7.795], [8.142, 3.76, 7.673], [2.794, 3.078, 9.043], [0.786, 2.426, 12.707], [2.707, 4.568, 11.68], [9.49, 4.73, 13.248], [8.94, 2.442, 7.072], [2.239, 0.499, 6.358], [9.228, 8.556, 7.015], [8.087, 7.658, 6.246], [5.133, 6.892, 8.638], [8.111, 5.044, 6.648], [3.501, 2.99, 6.209], [4.367, 2.756, 9.243], [4.866, 2.257, 6.7], [0.064, 2.272, 11.238], [2.849, 6.98, 5.852], [6.531, 4.61, 10.6], [3.508, 9.333, 8.533], [3.264, 0.193, 7.639], [6.653, 6.576, 8.19], [2.259, 8.384, 8.07], [6.623, 8.628, 14.092], [2.184, 3.247, 12.483], [4.296, 4.694, 11.917], [4.31, 10.001, 11.489], [0.204, 7.961, 6.558], [2.425, 4.299, 10.077], [7.575, 2.216, 10.8], [6.183, 6.46, 12.495], [4.951, 8.673, 12.095], [0.906, 0.878, 13.228], [8.663, 4.085, 9.184], [6.777, 0.886, 10.36], [3.595, 9.703, 10.068], [8.72, 4.373, 11.887], [5.499, 5.586, 11.322], [1.911, 1.792, 9.478], [10.394, 3.422, 13.606], [9.102, 10.183, 6.763], [2.8, 1.732, 5.427], [9.939, 0.973, 8.992], [10.245, 8.076, 25.146], [1.379, 9.534, 19.623], [8.495, 5.439, 21.896], [6.745, 2.828, 25.149], [4.081, 7.876, 20.702], [1.498, 4.122, 25.521], [3.245, 1.353, 23.759], [5.097, 10.152, 21.983], [10.244, 9.328, 23.563], [3.245, 2.827, 25.147], [8.158, 1.46, 20.286], [6.896, 9.238, 21.474], [9.916, 7.996, 19.492], [8.529, 6.674, 20.178], [8.495, 1.683, 25.573], [3.245, 6.604, 23.761], [6.746, 6.603, 23.76], [8.494, 9.372, 25.521], [8.496, 5.491, 24.048], [8.089, 2.392, 18.4], [10.246, 6.606, 23.757], [1.494, 1.681, 25.571], [3.243, 9.548, 21.338], [7.18, 5.156, 19.693], [5.652, 7.672, 16.764], [10.264, 4.18, 21.463], [3.245, 8.077, 25.148], [4.995, 1.681, 25.572], [0.011, 2.833, 17.27], [1.199, 0.59, 17.705], [10.245, 1.354, 23.76], [0.798, 5.688, 16.955], [1.676, 7.878, 21.661], [4.996, 6.931, 25.573], [10.362, 9.47, 18.22], [6.744, 9.327, 23.564], [10.244, 4.078, 23.566], [6.919, 2.722, 15.917], [3.506, 2.605, 16.526], [1.083, 4.353, 18.56], [6.746, 8.076, 25.148], [1.353, 0.119, 21.874], [8.226, 9.16, 17.597], [4.991, 4.122, 25.521], [8.492, 4.123, 25.523], [6.578, 0.182, 16.317], [6.745, 1.354, 23.761], [8.6, 2.954, 21.504], [8.498, 6.931, 25.573], [4.995, 0.241, 24.048], [8.312, 0.144, 21.903], [6.336, 2.737, 20.245], [3.245, 4.077, 23.563], [3.091, 6.218, 21.139], [6.705, 4.246, 21.421], [1.494, 0.242, 24.045], [4.953, 5.31, 21.823], [4.995, 5.492, 24.048], [4.994, 9.371, 25.521], [8.494, 0.242, 24.048], [6.745, 4.076, 23.565], [1.422, 5.263, 21.98], [1.628, 1.171, 19.682], [1.493, 9.372, 25.519], [6.892, 7.919, 19.81], [8.672, 8.06, 21.674], [3.245, 9.326, 23.564], [10.245, 2.827, 25.149], [0.113, 8.99, 21.349], [1.494, 5.492, 24.048], [1.494, 6.931, 25.573], [3.587, 4.461, 15.763], [8.185, 9.571, 15.043], [8.088, 5.197, 17.02], [2.773, 7.201, 16.849], [2.493, 5.44, 19.441], [6.806, 10.495, 19.82], [9.897, 0.569, 16.155], [0.77, 2.956, 20.245], [4.565, 9.575, 18.355], [1.482, 6.814, 14.793], [6.319, 1.45, 15.357], [4.564, 6.201, 16.113], [6.66, 3.613, 18.066], [2.453, 2.824, 18.231], [10.04, 5.219, 19.718], [9.357, 9.453, 13.712], [0.513, 1.552, 16.626], [7.915, 5.8, 15.637], [8.582, 4.875, 14.578], [0.491, 8.209, 16.667], [3.368, 0.733, 20.242], [5.09, 2.332, 17.722], [4.374, 7.225, 14.264], [6.416, 5.644, 15.239], [7.179, 0.928, 14.179], [8.421, 7.231, 15.519], [1.71, 1.864, 15.695], [9.785, 0.435, 19.597], [6.305, 9.269, 18.145], [1.335, 6.977, 16.345], [5.286, 4.987, 17.755]]}, "structure_after_r2SCAN": {"cell_angstrom": [10.5, 10.5, 31.0], "elements": "O O Si O O O O O O O Si O O O Si Si O O Si Si O O Si Si O O Si O Si Si O Si Si Si Si Si O Si Si O Si O Si O O O O O Si O O O O O O Si O O O O O O O Si O O Si O O O O O Hf O O Hf O O O O O Hf Hf Hf O Hf O O O O Hf O O O Hf O O Hf Hf O O O O O O O Hf O O O Hf Hf Hf O O O O O O O O Hf O O O Hf Hf Hf O Hf O Hf O O Hf O O O O Hf Hf Hf O O U O O O O O O O O P U U O O O P P O O O O O O O O O O U P O", "tags": "010111010010110100001001011111000111000000000101000011110111110111111000211212212211112222212211112211211212211121122121221121121222211211221221111111111111111111111111111111", "positions_angstrom": [[8.918, 8.432, 8.606], [3.073, 10.386, 12.427], [9.775, 1.052, 7.372], [7.729, 10.078, 10.34], [8.308, 7.497, 11.106], [5.468, 0.638, 11.293], [4.837, 8.443, 8.204], [10.19, 6.159, 13.007], [6.283, 1.078, 8.819], [0.777, 1.049, 6.785], [5.57, 7.742, 13.238], [5.702, 6.305, 5.775], [0.851, 10.27, 10.857], [4.908, 6.611, 10.192], [7.134, 6.383, 6.647], [1.479, 10.067, 12.363], [3.78, 4.45, 5.52], [2.109, 9.531, 5.66], [1.842, 8.138, 6.501], [5.511, 2.351, 8.174], [4.845, 1.568, 14.984], [2.535, 3.349, 7.474], [4.111, 5.93, 6.171], [7.916, 3.801, 10.615], [6.579, 3.515, 7.951], [1.223, 8.49, 12.754], [0.566, 1.198, 10.116], [2.09, 5.952, 12.237], [1.115, 6.901, 13.136], [8.328, 8.615, 10.081], [4.159, 5.885, 7.795], [8.142, 3.76, 7.673], [2.794, 3.078, 9.043], [0.792, 2.413, 12.674], [2.71, 4.545, 11.66], [9.495, 4.716, 13.232], [8.94, 2.442, 7.072], [2.239, 0.499, 6.358], [9.228, 8.556, 7.015], [8.087, 7.658, 6.246], [5.133, 6.892, 8.638], [8.111, 5.044, 6.648], [3.501, 2.99, 6.209], [4.367, 2.756, 9.243], [4.866, 2.257, 6.7], [0.058, 2.264, 11.22], [2.849, 6.98, 5.852], [6.523, 4.594, 10.589], [3.508, 9.333, 8.533], [3.264, 0.193, 7.639], [6.653, 6.576, 8.19], [2.259, 8.384, 8.07], [6.647, 8.569, 14.129], [2.207, 3.201, 12.442], [4.294, 4.668, 11.888], [4.322, 10.008, 11.486], [0.204, 7.961, 6.558], [2.408, 4.305, 10.059], [7.583, 2.21, 10.795], [6.148, 6.423, 12.509], [5.025, 8.705, 12.076], [0.9, 0.864, 13.204], [8.663, 4.085, 9.184], [6.772, 0.891, 10.362], [3.604, 9.697, 10.07], [8.709, 4.336, 11.896], [5.497, 5.576, 11.309], [1.922, 1.785, 9.475], [10.443, 3.438, 13.581], [9.102, 10.183, 6.763], [2.8, 1.732, 5.427], [9.939, 0.973, 8.992], [9.969, 7.909, 25.089], [1.178, 9.329, 19.623], [8.198, 5.279, 21.805], [6.468, 2.661, 25.092], [3.9, 7.728, 20.733], [1.221, 3.954, 25.463], [2.968, 1.186, 23.702], [4.844, 10.024, 21.909], [9.967, 9.16, 23.506], [2.969, 2.659, 25.089], [7.921, 1.304, 20.251], [6.595, 9.081, 21.421], [9.634, 7.903, 19.405], [8.276, 6.529, 20.073], [8.219, 1.515, 25.516], [2.968, 6.436, 23.704], [6.47, 6.436, 23.703], [8.217, 9.204, 25.464], [8.219, 5.323, 23.991], [8.002, 2.302, 18.416], [9.97, 6.438, 23.7], [1.218, 1.513, 25.514], [3.001, 9.368, 21.304], [6.886, 5.008, 19.594], [5.609, 7.612, 16.72], [10.018, 4.066, 21.373], [2.969, 7.91, 25.091], [4.718, 1.513, 25.515], [-0.086, 2.778, 17.15], [1.078, 0.642, 17.887], [9.968, 1.187, 23.703], [0.641, 5.706, 16.869], [1.428, 7.73, 21.649], [4.719, 6.763, 25.516], [10.245, 9.376, 18.196], [6.468, 9.159, 23.507], [9.968, 3.91, 23.509], [6.921, 2.625, 15.932], [3.421, 2.673, 16.264], [0.926, 4.352, 18.448], [6.47, 7.908, 25.09], [1.026, -0.02, 21.82], [8.13, 9.111, 17.397], [4.714, 3.954, 25.464], [8.215, 3.956, 25.466], [6.455, 0.108, 16.286], [6.469, 1.186, 23.704], [8.382, 2.791, 21.437], [8.221, 6.763, 25.516], [4.718, 0.073, 23.991], [7.998, -0.027, 21.842], [6.124, 2.602, 20.117], [2.968, 3.91, 23.506], [2.844, 6.09, 21.155], [6.449, 4.093, 21.379], [1.217, 0.074, 23.988], [4.722, 5.134, 21.76], [4.718, 5.324, 23.991], [4.718, 9.204, 25.464], [8.217, 0.075, 23.99], [6.468, 3.908, 23.508], [1.154, 5.109, 21.924], [1.249, 0.968, 19.976], [1.217, 9.204, 25.462], [6.636, 7.808, 19.677], [8.389, 7.876, 21.596], [2.969, 9.158, 23.506], [9.969, 2.66, 25.092], [-0.179, 8.78, 21.325], [1.218, 5.324, 23.991], [1.217, 6.763, 25.516], [3.573, 4.45, 15.32], [8.21, 9.463, 15.138], [7.976, 5.123, 16.999], [2.731, 7.086, 16.799], [2.227, 5.456, 19.437], [6.542, 10.357, 19.727], [9.909, 0.42, 16.21], [0.62, 2.912, 20.102], [4.364, 9.447, 18.292], [1.44, 6.815, 14.749], [6.317, 1.371, 15.31], [4.512, 6.123, 15.948], [6.514, 3.478, 18.028], [2.456, 3.285, 17.79], [9.787, 5.14, 19.662], [9.317, 9.355, 13.753], [0.482, 1.465, 16.677], [7.9, 5.742, 15.615], [8.626, 4.824, 14.592], [0.497, 8.224, 16.628], [3.067, 0.614, 20.265], [4.96, 2.313, 17.585], [4.34, 7.258, 14.21], [6.425, 5.65, 15.126], [7.259, 0.831, 14.209], [8.45, 7.159, 15.518], [1.687, 1.659, 15.722], [9.586, 0.262, 19.661], [6.114, 9.161, 18.063], [1.288, 6.958, 16.3], [5.08, 4.953, 17.504]]}, "run_times": ["melt and quench of 2 cells with the learned potential PET-MAD, 64 runs (174 atoms): 2,369 to 5,615 s each on 4 vCPUs (AMD EPYC, Intel Xeon).", "r²SCAN relaxation, 128 runs (174 atoms): 483 to 8,116 s each on 16 vCPUs (AMD EPYC, Intel Xeon).", "HSE06 single point, 4 runs (174 atoms): 619 to 844 s each on 16 vCPUs (AMD EPYC)."]}